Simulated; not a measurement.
{"formula": "La3Ir4Al7", "space_group": "C2/m", "property": "Bader charges", "method": {"name": "r²SCAN, with Bader's analysis of the density", "program": "our DFT code", "known_error": "In our tests on over 100 crystals, our DFT code's and VASP's mean charges of an element differed by 0.01 e in the median, and by about 0.3 e at most, in perchlorates, where our DFT code's match a calculation with all the electrons."}, "notes": ["Sites are numbered by element in the order of the structure's list, and are given only where an element's atoms differ by 0.05 e or more.", "A Bader charge is not an oxidation state: in a salt it's usually smaller, and in an alloy it also counts how the atoms share the space.", "Our own script averages the atoms' charges, and gives any maximum of the density on a bond between two like atoms of a non-metal or metalloid to those atoms.", "Electrons between the atoms, as in an electride, count as an atom's unless the density has a maximum there.", "The values leave out spin–orbit coupling."], "values": {"mean_charges_e": {"La": 1.44, "Ir": -3.43, "Al": 1.34}, "charges_of_unlike_sites_e": {"La1": 1.57, "La2": 1.38, "Ir1": -3.51, "Ir2": -3.35, "Al1": 0.59, "Al2": 1.39, "Al3": 1.55, "Al4": 1.46}, "mean_basin_volumes_Å3": {"La": 20.4, "Ir": 33.9, "Al": 10.3}}, "structure": {"cell": {"a": 15.789, "b": 4.29, "c": 9.718, "beta": 125.15}, "sites": [["La", "2a", 0, 0, 0], ["La", "4i", 0.3067, 0, 0.2981], ["Ir", "4i", 0.1098, 0, 0.8324], ["Ir", "4i", 0.3385, 0, 0.7143], ["Al", "2c", 0, 0, 0.5], ["Al", "4i", 0.1594, 0, 0.424], ["Al", "4i", 0.3172, 0, 0.9808], ["Al", "4i", 0.494, 0, 0.7078]], "relaxed_in": "r²SCAN", "starting_structure": "a calculated one from the Alexandria database"}, "ground_state": {"method": "r²SCAN", "program": "our DFT code", "energy_above_hull_meV_per_atom": 79, "magnetic_order": "none"}, "run_times": {"this_property": ["Our DFT code, r²SCAN single point with Bader charges (14 atoms, 375 k-points): 23 s on 16 vCPUs (AMD EPYC)."]}}